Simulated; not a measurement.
{"property": "adsorption energy", "adsorbate": "TiCl4", "adsorbate_name": "titanium tetrachloride", "adsorbate_formula": "Cl4Ti", "surface": "bare RuAl(110)", "series": ["Adsorption of compounds of Ti on bare RuAl(110), changing the ligands", "Adsorption of the compounds MCl4 on bare RuAl(110), changing the central atom M", "Adsorption of TiCl4 on bare silicides and aluminides, changing the compound"], "definition": "The energy of the slab with one adsorbate, less those of the relaxed clean slab and the free adsorbate, so that a negative one means binding. It has no zero-point, thermal or spin–orbit term.", "method": "Plane-wave PAW DFT, with a dipole correction and Gaussian smearing of 0.2 eV, extrapolated to none. r²SCAN+rVV10 relaxed the slabs at a cutoff of 570 eV with a shifted 2×2 mesh, and their energies are single points with a Γ-centred 3×3 mesh. rev-vdW-DF2 and vdW-DF2 each relaxed the lowest structure and its references again, with no search of its own (so a looser form may be lower in it) and with the slab scaled to its own lattice, at 510 eV (570 for vdW-DF2). The free adsorbate is in a box, at Γ with 0.01 eV of smearing. The DFT code's cutoffs are the middle of a smooth edge, and its single points have its search for lower electronic states. The slab's runs have no spin, though r²SCAN+rVV10 would lower the clean one's free energy at this smearing by 0.04 eV by making it magnetic, which is probably an artefact.", "slab": "The slab was cut from the bulk crystal, with 4 atomic layers. The lowest 2 are held at the bulk's places. Its cell has 32 Ru and 32 Al, and one adsorbate on one side, which is 1.00 per nm².", "search": "The learned potential PET-MAD with D3 and another learned potential proposed poses from 208 starts and 48 further moves. DFT took a few steps in 12 trials, and went on to relax 4. The search was for the whole molecule, and didn't look for its reactions, whose products may lie much lower. Starts were put in contact, so a barrier may lie between the gas and a structure here.", "known_errors": "Against 16 measured energies of NH₃ and small organic molecules on Cu, Ag, Au and Pt, r²SCAN+rVV10 failed our check. It missed them by 0.22 eV on average (31% of their mean), always binding too strongly, and changes between like cases by 0.22 eV (42%). The other methods' errors in the energies were 11% in rev-vdW-DF2, 34% in vdW-DF2 and 55% in RPBE (4 cases). None of those adsorbates had Cl or Ti. Against the RPA on its own structures, on Cu, Ru, Mo and TiN, r²SCAN+rVV10 bound molecules more strongly by 0.42 eV on average (44%, in 38 cases), and atoms and radicals by 0.45 eV (12%, in 17). rev-vdW-DF2 did so by 21% and 13%. In 70 random cases, two searches that were at least as thorough as this one differed by over 0.05 eV in five (by up to 1.2 eV, or about 50%), and in a sixth only one of them found a minimum with the molecule whole. So a lower structure is missed in a few per cent or more. In 25 cases, 1.3 to 2 times the area moved the energy by 0.02 eV on average (1%), and 0.19 at most. On ten metallic faces two more held layers moved CO's and O's energies by 0.06 eV on average (2%), and by 0.13 at most.", "doubts": ["Some of these results are doubtful; see the notes after them."], "adsorption_energy_eV": {"r²SCAN+rVV10": -3.06, "rev-vdW-DF2": -2.75, "vdW-DF2": -1.5}, "agreement": "The 3 functionals agree on the sign. They span 1.56 eV, or 51% of r²SCAN+rVV10's value.", "lower_product_from_another_start": {"about": "So in r²SCAN+rVV10 the whole adsorbate is at best metastable. The barrier to this wasn't calculated and may be high, and other products may lie lower.", "binding": "It is split into Cl3Ti (bonded to the surface's Al and Ru) and Cl (bonded to the surface's Al and Ru). Within the adsorbate 1 Ti–Cl bond opened.", "energy_from_the_same_zero_eV": {"r²SCAN+rVV10": -3.16, "rev-vdW-DF2": -2.79, "vdW-DF2": -1.67}}, "in_r²SCAN+rVV10": {"geometry": {"about": "A bond here is a distance within 0.4 Å of the sum of two covalent radii, or 0.3 Å with H.", "binding": "Its Ti is bonded to 1 Ru of the surface; 4 of its Cl are each bonded to 1 Ru of the surface.", "bonds_to_the_surface": {"adsorbate Ti (which had bonds to 4 Cl) to surface Ru": {"ang": [2.12], "bond_index_ICOBI": [1.66]}, "adsorbate Cl (which had bonds to 1 Ti) to surface Ru": {"ang": [2.5, 2.51, 2.73, 2.74], "bond_index_ICOBI": [0.26, 0.26, 0.15, 0.15]}}, "height_of_its_lowest_Ti_over_the_outermost_Al_and_Ru_ang": 1.94, "its_most_changed_bonds_free_and_adsorbed_ang": {"Ti–Cl": [[2.172, 2.598], [2.172, 2.586], [2.172, 2.393], [2.172, 2.393]]}, "largest_move_in_the_slab_but_for_H_ang": {"Ru": 0.17}, "shortest_distance_to_its_periodic_images_ang": 6.55}, "parts_of_the_energy_eV": {"straining_the_slab": 0.3, "straining_the_adsorbate": 4.06, "joining_the_two_in_those_shapes": -7.42}, "rVV10's_term_within_the_whole_eV": -0.7, "bader_charges_e": {"net_on_the_adsorbate's_atoms": -1.03, "at_its_closest_bonds_before_and_after": {"adsorbate Ti (which had bonds to 4 Cl)": [2.03, 1.64], "adsorbate Cl (which had bonds to 1 Ti)": [-0.51, -0.61], "surface Ru": [-1.84, -1.93]}}, "dipole_of_the_free_adsorbate_debye": 0.0, "work_function_clean_and_covered_eV": [4.82, 5.0], "d_band_centre_of_the_clean_site_from_the_fermi_level_eV": {"Ru": -0.92}, "vibrations": {"about": "Harmonic and unscaled. The slab is fixed but for atoms bonded to the adsorbate (unless 6.5 or more times as heavy as their partner), so some modes are partly the slab's. The zero-point change is with all of it fixed. The adsorbed list has only modes with over 12% of their kinetic energy on the adsorbate. Modes against the surface are rough, and those under 100 cm⁻¹ aren't listed.", "free_per_cm": [505, 502, 502, 384, 133, 133, 133, 113, 113], "adsorbed_per_cm": [353, 332, 254, 214, 207, 202, 196, 187, 186, 143, 142, 134, 134, 124, 122, 119, 114, 110], "change_of_zero_point_energy_on_adsorption_eV": -0.01}, "other_relaxed_structures": [{"binding": "Its Ti is bonded to 1 Al of the surface; 4 of its Cl are each bonded to 1 Ru of the surface.", "closest_bonds": ["adsorbate Ti (which had bonds to 4 Cl) to surface Al, 2.48 Å", "adsorbate Cl (which had bonds to 1 Ti) to surface Ru, 2.44 Å"], "energy_from_the_same_zero_eV": -2.89}], "structure": {"about": "In Å, from the slab's nearest atom, with z along the outward normal.", "cell_ang": [[11.907, 0.0, 0.0], [-5.954, 8.42, 0.0], [0.0, 0.0, 27.0]], "adsorbate": ["Ti 0.00 0.01 2.12", "Cl 0.14 2.57 2.39", "Cl -0.14 -2.58 2.38", "Cl 2.32 -0.10 2.72", "Cl -2.31 0.10 2.73"], "nearest_atoms_of_the_slab": ["Ru 0.00 0.00 0.00", "Ru 2.93 0.00 0.30", "Ru -2.92 0.00 0.30", "Al -1.52 -2.14 0.16", "Al 1.52 2.14 0.16", "Ru 0.00 -4.25 0.22", "Ru 0.00 4.24 0.22", "Al 1.53 -2.14 0.11", "Al -1.53 2.14 0.11", "Al 4.46 -2.09 0.17", "Al -4.46 2.08 0.17"]}}, "as_the_other_functionals_relaxed_it": {"rev-vdW-DF2": {"lattice_longer_by_percent": 0.5, "bond_from_its_Ti_to_Ru_ang": 2.14}, "vdW-DF2": {"lattice_longer_by_percent": 2.7, "binding": "Its Ti is bonded to 1 Ru of the surface; 2 of its Cl are each bonded to 1 Ru of the surface.", "bond_from_its_Ti_to_Ru_ang": 2.22}}, "orbital_levels_from_the_vacuum_eV": {"about": "An empty level within 1.2 eV of the vacuum is left out.", "r²SCAN+rVV10": {"free_adsorbate": {"highest_filled": -8.6, "lowest_empty": -4.53}}}, "notes_on_the_results": {"doubts": ["It counts as whole, but has 2 Ti–Cl bonds stretched by over 18%, and so has gone part of the way to a reaction."]}, "runs_below": "They are those on the slab with its adsorbate, and any that ran out of memory. The references' had like inputs, and are left out with their warnings. The first steps were stopped after six on purpose, which the DFT code can call a failure.", "run_times": ["relaxations with a learned potential, and not DFT (69 atoms): 18 s on one shared H100.", "search for poses with the learned potential PET-MAD-S 1.6.0 and D3 (69 atoms): 623 s on 16 vCPUs (Intel Xeon).", "r²SCAN+rVV10 first steps from several poses in the DFT code, 4 runs (69 atoms): 259 to 500 s each on 8 vCPUs (AMD EPYC).", "r²SCAN+rVV10 relaxation (69 atoms): 114 s on 8 vCPUs (AMD EPYC).", "r²SCAN+rVV10 forces at displaced structures, for vibrations, in the DFT code (69 atoms): 4,920 s on 8 vCPUs (Intel Xeon).", "r²SCAN+rVV10 single point, 3 runs (69 atoms): 324 to 723 s each on 8 vCPUs (AMD EPYC).", "rev-vdW-DF2 relaxation, 2 runs (69 atoms): 126 to 145 s each on 8 vCPUs (AMD EPYC).", "rev-vdW-DF2 single point, 2 runs (69 atoms): 78 to 79 s each on 8 vCPUs (AMD EPYC).", "vdW-DF2 relaxation, 2 runs (69 atoms): 168 to 365 s each on 8 vCPUs (AMD EPYC).", "vdW-DF2 single point, 2 runs (69 atoms): 85 to 102 s each on 8 vCPUs (AMD EPYC)."]}